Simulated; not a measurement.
{"formula": "Mn5Co24", "space_group": "I-43m", "property": "magnetic ground state among collinear orders", "method": {"name": "r²SCAN", "program": "dft", "known_error": "On metals of V to Ni other than oxides and halides in our tests, it told rightly whether a magnet has a net moment or is an antiferromagnet in 82 of 96, made strong magnets' net moments 14% too large on average, and gave moments to 13 of 22 that have no magnetic order. Its competing phases and elements may have used any of our builds. Put on one zero, their energies agreed within 0.13 meV per atom in nine of ten, but about one magnetic run in fifty ended in another state."}, "notes": ["The moments are spins alone, and a site's is that within a sphere whose radius is about 0.4 of its atom's shortest bond.", "A label such as Mn1 counts that element's sites, in the structure's order.", "Moments that are too large can reverse the polarisation's sign, as they do in iron.", "r²SCAN puts the magnetic metals Cr, Fe and Co too low in energy beside many of their compounds, so one that has been made can seem unstable, most of all where that element is among its competing phases.", "In our tests r²SCAN made most magnetic metals' net moments too large, a few by over half. A weak moment can be several times too large, and even a large one may not be real."], "caution": "Some of these results are doubtful; see the notes after them.", "structure": {"cell": {"a": 8.701}, "sites": [["Mn", "2a", 0, 0, 0], ["Mn", "8c", 0.1852, 0.1852, 0.1852], ["Co", "24g", 0.0917, 0.0917, 0.7171], ["Co", "24g", 0.1404, 0.1404, 0.4638]], "relaxed_in": "r²SCAN", "starting_structure": "a calculated one from the Alexandria database"}, "values": {"magnetic_order": "ferromagnetic", "kind_of_order_is_decided_in_this_method": true, "net_moment_μB_per_formula_unit": 62.05, "magnetisation_T": 2.2, "site_moments_μB": {"Mn1": 3.71, "Mn2": 3.54, "Co1": 1.99, "Co2": 1.97}, "spin_polarisation_at_fermi_level_percent": -69, "list_of_orders": [{"order": "parallel spins", "energy_meV_per_magnetic_atom": 0}, {"order": "spins opposed in none of the Co1–Co2 pairs at 2.28 Å, none at 2.47 Å, none of the Co2–Mn2 pairs at 2.49 Å and all of the Co1–Mn1 pairs at 2.71 Å", "energy_meV_per_magnetic_atom": 26}, {"order": "spins opposed in none of the Co1–Co2 pairs at 2.28 Å, none at 2.47 Å, all of the Co2–Mn2 pairs at 2.49 Å and none of the Co1–Mn1 pairs at 2.71 Å", "energy_meV_per_magnetic_atom": 124}, {"order": "Co opposed to Mn (spins opposed in none of the Co1–Co2 pairs at 2.28 Å, none at 2.47 Å, all of the Co2–Mn2 pairs at 2.49 Å and all of the Co1–Mn1 pairs at 2.71 Å)", "energy_meV_per_magnetic_atom": 157}]}, "ground_state": {"method": "r²SCAN", "program": "dft", "energy_above_hull_meV_per_atom": 17}, "notes_on_the_results": {"notes": ["By their coarse meshes of k-points, the list's energies can be several meV off.", "The polarisation is averaged over about 0.1 eV, and is negative since it favours the minority spin.", "This is the lowest state found from 19 collinear starts. The list's distances and energies, per Mn or Co atom, are from rougher runs with fewer k-points, on the structure relaxed from parallel spins. With the two compared states relaxed and with the full k-points, the best other state lies 23 meV per Mn or Co atom higher. The list leaves out further states, from +234 up."]}}